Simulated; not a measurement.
{"formula": "CaBiO3", "space_group": "R3", "property": "phonon spectrum", "method": {"name": "harmonic phonons by finite displacements in r²SCAN", "program": "The DFT code for the forces and phonopy 4.13 for the interpolation, with our own scripts for the force constants and sums", "known_error": "In our tests of r²SCAN on insulators without moments, the highest optical frequency at Γ, without any longitudinal shift, was typically 1.3% from the measured one (91 crystals) and the entropy at 298 K 1.2% (62), with nine in ten within about 6 and 4%, but one soft polar mode was 30% too low."}, "notes": ["The force constants are from frozen waves at 4 distinct wavevectors, on a superlattice that is at least 11 Å across.", "The LO–TO splitting is from Born charges and ε∞ found by perturbation theory with r²SCAN.", "The optical frequencies at Γ are without the shift of the longitudinal modes.", "The sums over the modes are given whether or not the crystal survives to each temperature, and leave out anharmonicity and thermal expansion.", "An instability between the calculated wavevectors could be missed, as could a weak one to a uniform strain.", "The Debye temperature is that of a Debye spectrum with the same mean frequency, and can lie far from the usual one, which rests on the sound waves.", "The dispersion's lines are in the reciprocal axes of the conventional cell, and run from Γ up to the wave that doubles the primitive cell. A point with * is interpolated, which is least sure for the lowest branches, and can make a real mode imaginary. At ζ = 0 the longitudinal modes have their shift for that direction.", "Wavevectors q are in the reciprocal axes of the conventional cell.", "The vibrations are calculated without spin–orbit coupling, which can shift them with such heavy atoms.", "The remaining notes are on the crystal's structure and ground state.", "The gap in r²SCAN is typically 20 to 30% too narrow, by our tests."], "caution": "The crystal's structure or ground state is in some doubt; see the notes after the results.", "structure": {"cell": {"a": 5.853, "c": 15.031}, "sites": [["Ca", "3a", 0, 0, 0], ["Ca", "3a", 0, 0, 0.2766], ["Bi", "3a", 0, 0, 0.4905], ["Bi", "3a", 0, 0, 0.78], ["O", "9b", 0.0572, 0.7138, 0.5566], ["O", "9b", 0.0695, 0.3779, 0.0656]], "relaxed_in": "r²SCAN", "starting_structure": "a calculated one from the Open Quantum Materials Database"}, "values": {"has_imaginary_modes": false, "highest_frequency_cm-1": 597, "optical_frequencies_at_gamma_cm-1": [102, 115, 115, 189, 189, 201, 201, 216, 235, 241, 241, 248, 273, 273, 285, 298, 298, 311, 366, 366, 439, 462, 462, 495, 511, 511, 590], "highest_longitudinal_frequency_at_gamma_cm-1": 594, "frequencies_at_zone_boundary_cm-1": {"q = (1/2, 0, 1/2)": [58, 68, 70, 94, 118, 124, 145, 177, 185, 201, 205, 216, 233, 243, 246, 261, 284, 291, 312, 332, 349, 372, 398, 455, 473, 488, 494, 512, 574, 597], "q = (0, 1/2, 1)": [59, 73, 78, 100, 109, 121, 138, 162, 168, 179, 212, 224, 228, 237, 255, 277, 287, 295, 312, 340, 347, 366, 405, 459, 478, 496, 503, 512, 560, 589], "q = (0, 0, 3/2)": [61, 61, 77, 98, 116, 116, 165, 165, 166, 212, 212, 236, 248, 254, 254, 262, 262, 309, 309, 316, 363, 363, 399, 467, 472, 472, 504, 504, 563, 594]}, "dispersion_cm-1": {"(ζ, 0, 0)": {"ζ = 0": [0, 0, 0, 102, 115, 140, 189, 189, 201, 205, 216, 235, 241, 248, 261, 273, 282, 285, 298, 311, 364, 366, 417, 439, 462, 473, 495, 511, 590, 591], "ζ = 3/4*": [55, 66, 78, 93, 121, 130, 139, 165, 188, 205, 219, 227, 241, 249, 256, 261, 274, 289, 302, 332, 338, 374, 413, 453, 477, 483, 501, 509, 565, 592], "ζ = 3/2": [59, 73, 78, 100, 109, 121, 138, 162, 168, 179, 212, 224, 228, 237, 255, 277, 287, 295, 312, 340, 347, 366, 405, 459, 478, 496, 503, 512, 560, 589]}, "(ζ, ζ, 0)": {"ζ = 0": [0, 0, 0, 102, 115, 140, 189, 189, 201, 205, 216, 235, 241, 248, 261, 273, 282, 285, 298, 311, 364, 366, 417, 439, 462, 473, 495, 511, 590, 591], "ζ = 1/3*": [68, 71, 76, 95, 110, 127, 139, 163, 184, 193, 217, 222, 234, 242, 255, 257, 283, 291, 315, 329, 345, 370, 399, 454, 479, 492, 498, 513, 570, 592], "ζ = 1/2": [59, 73, 78, 100, 109, 121, 138, 162, 168, 179, 212, 224, 228, 237, 255, 277, 287, 295, 312, 340, 347, 366, 405, 459, 478, 496, 503, 512, 560, 589]}, "(0, 0, ζ)": {"ζ = 0": [0, 0, 0, 104, 115, 115, 189, 189, 201, 201, 218, 241, 241, 246, 266, 273, 273, 293, 298, 298, 366, 366, 379, 462, 462, 462, 511, 511, 564, 594], "ζ = 3/4*": [44, 44, 65, 100, 107, 127, 166, 177, 185, 208, 218, 243, 244, 246, 254, 267, 270, 300, 308, 309, 354, 375, 389, 463, 465, 471, 507, 508, 563, 594], "ζ = 3/2": [61, 61, 77, 98, 116, 116, 165, 165, 166, 212, 212, 236, 248, 254, 254, 262, 262, 309, 309, 316, 363, 363, 399, 467, 472, 472, 504, 504, 563, 594]}}, "density_of_states": {"bin_width_cm-1": 40, "percent_of_modes": [1, 8, 7, 8, 7, 12, 11, 9, 6, 4, 2, 7, 10, 0, 7]}, "mean_frequency_cm-1": 286, "mean_frequency_by_element_cm-1": {"Ca": 221, "Bi": 128, "O": 361}, "debye_temperature_of_the_mean_frequency_K": 549, "widest_gap_cm-1": 41, "branch_groups": [{"branches": 3, "range_cm-1": [0, 85], "kinetic_energy_percent": {"Bi": 83, "O": 11}}, {"branches": 20, "range_cm-1": [91, 418], "kinetic_energy_percent": {"O": 55, "Ca": 28, "Bi": 17}}, {"branches": 5, "range_cm-1": [439, 518], "kinetic_energy_percent": {"O": 96}}, {"branches": 2, "range_cm-1": [559, 597], "kinetic_energy_percent": {"O": 95}}], "zero_point_energy_meV_per_atom": 53.2, "vibrational_free_energy_meV_per_atom": {"50 K": 53, "100 K": 51, "200 K": 39, "298 K": 19, "600 K": -82, "1000 K": -274}, "vibrational_entropy_J_per_K_mol_atoms": {"50 K": 2.0, "100 K": 6.5, "200 K": 16.0, "298 K": 23.7, "600 K": 39.4, "1000 K": 51.8}, "isochoric_heat_capacity_J_per_K_mol_atoms": {"50 K": 3.9, "100 K": 9.8, "200 K": 17.4, "298 K": 20.8, "600 K": 23.8, "1000 K": 24.5}, "isochoric_specific_heat_at_298_K_J_per_g_K": 0.35, "mean_on_site_force_constant_N_per_m": {"Ca": 129, "Bi": 312, "O": 141}, "rms_displacement_along_one_axis_at_298_K_Å": {"Ca": 0.084, "Bi": 0.074, "O": 0.096}, "rms_displacement_along_one_axis_at_0_K_Å": {"Ca": 0.047, "Bi": 0.03, "O": 0.061}, "rms_displacement_by_axis_at_298_K_Å": {"Ca": {"c": 0.086, "perpendicular to c": 0.083}, "Bi": {"c": 0.079, "perpendicular to c": 0.071}, "O": {"c": 0.101, "perpendicular to c": 0.093}}}, "ground_state": {"method": "r²SCAN", "program": "dft", "energy_above_hull_meV_per_atom": 12, "magnetic_order": "none"}, "notes_on_the_results": {"notes": ["The zone's boundary is listed only where a wave doubles the cell. The softest mode there has 73% of its kinetic energy on Bi and 20% on O. O moves furthest.", "The remaining notes are on the crystal's structure and ground state.", "Another structure of this formula, one from OQMD in space group R3 too but with its atoms arranged differently, lies 12 meV per atom below the crystal."]}, "run_times": {"this_property": ["r²SCAN single point, 21 runs (10 atoms, 200 k-points): 21 to 33 s each on 4 vCPUs (AMD EPYC), summing to 10 min.", "r²SCAN single point, 72 runs (20 atoms, 100 k-points): 15 to 25 s each on 16 vCPUs (AMD EPYC), summing to 23 min.", "r²SCAN DFPT permittivity and Born charges with their ground state (10 atoms, 100 k-points, further k-points of its own for the field's response): 9 s on 16 vCPUs (AMD EPYC).", "phonopy, phonon spectrum and thermal properties from given force constants (10 atoms): 5 s on 4 vCPUs (AMD EPYC).", "phonopy, phonon density of states from given force constants (10 atoms): 3 s on 4 vCPUs (AMD EPYC).", "phonopy, phonon dispersion from given force constants (10 atoms): 2 s on 4 vCPUs (AMD EPYC).", "Together these used 6.9 vCPU-hours."]}}